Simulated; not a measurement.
{"formula": "Zn2(PO4)(OH)", "space_group": "P-1", "property": "Seebeck coefficient against doping and temperature", "of": {"carriers": "electrons"}, "method": {"name": "Boltzmann equation at a constant relaxation time, on r²SCAN's bands with spin–orbit coupling", "program": "The DFT code and BoltzTraP2 26.3.1", "known_error": "In our only tests with gaps over 1 eV in r²SCAN, on three oxides and TiCoSb, whose gaps reach 2.2 eV, it fell short of all 14 measured coefficients, typically by a third."}, "notes": ["BoltzTraP2 interpolated the bands from 373 k-points that symmetry leaves distinct, and misses further points near the edges by about 1 meV.", "Each mass is that of one parabolic band with as many electrons and the same conductivity or Seebeck coefficient.", "The values without an axis are for grains of all orientations side by side. In so low a symmetry the axes are the conductivity's principal ones, which are found anew at each doping and temperature.", "While one sign of carrier conducts, the coefficient depends on how the relaxation time changes with energy, and not on its length. The second set of values has scattering in proportion to the density of states, which in doped crystals missed measurements by more, nearly always falling short, and sometimes had the wrong sign.", "The highest power factor is sought among the dopings of 10¹⁷ to 10²¹ per cm³ that give the coefficient the carriers' own sign, and leave the Fermi level within 0.5 eV of the gap.", "Doping only moves the Fermi level in the static crystal's bands, which is crude at 10²¹ per cm³. Phonon drag and polarons are left out, and whether the crystal can be so doped or so heated isn't calculated.", "The remaining notes are on the crystal's structure and ground state.", "The gap in r²SCAN is typically 20 to 30% too narrow, by our tests."], "caution": "Some of these results are doubtful; see the notes after them.", "values": {"net_doping_per_cm3": [1e+18, 1e+19, 1e+20, 1e+21], "seebeck_coefficient_microvolt_per_K": {"300 K": [-384, -195, -59, null], "600 K": [-474, -279, -110, null], "900 K": [-528, -331, -150, null]}, "seebeck_coefficient_with_scattering_by_density_of_states_microvolt_per_K": {"300 K": [-335, -154, -38, null], "600 K": [-426, -233, -76, null], "900 K": [-478, -283, -109, null]}, "seebeck_coefficient_by_axis_microvolt_per_K": {"best conducting": {"300 K": [-384, -195, -59, null], "600 K": [-474, -279, -110, null], "900 K": [-528, -331, -151, null]}, "second": {"300 K": [-384, -195, -60, null], "600 K": [-474, -280, -111, null], "900 K": [-528, -331, -150, null]}, "third": {"300 K": [-384, -195, -59, null], "600 K": [-474, -279, -110, null], "900 K": [-527, -331, -150, null]}}, "conductivity_over_relaxation_time_1e18_per_ohm_m_s": {"300 K": [0.065, 0.65, 6.2, null], "600 K": [0.063, 0.63, 6.1, null], "900 K": [0.062, 0.62, 6.0, null]}, "conductivity_over_relaxation_time_by_axis_1e18_per_ohm_m_s": {"best conducting": {"300 K": [0.068, 0.68, 6.5, null], "600 K": [0.067, 0.66, 6.4, null], "900 K": [0.065, 0.65, 6.3, null]}, "second": {"300 K": [0.066, 0.65, 6.3, null], "600 K": [0.064, 0.64, 6.2, null], "900 K": [0.063, 0.62, 6.1, null]}, "third": {"300 K": [0.061, 0.61, 5.8, null], "600 K": [0.059, 0.59, 5.7, null], "900 K": [0.058, 0.58, 5.6, null]}}, "fermi_level_above_the_conduction_band_bottom_eV": {"300 K": [-0.05, 0.02, 0.18, null], "600 K": [-0.15, -0.03, 0.16, null], "900 K": [-0.28, -0.1, 0.14, null]}, "conductivity_mass_in_electron_masses": {"300 K": [0.43, 0.44, 0.46, null], "600 K": [0.44, 0.45, 0.46, null], "900 K": [0.46, 0.46, 0.47, null]}, "seebeck_mass_in_electron_masses": {"300 K": [0.43, 0.43, 0.43, null], "600 K": [0.43, 0.43, 0.44, null], "900 K": [0.43, 0.43, 0.44, null]}, "highest_power_factor_over_relaxation_time_1e10_W_per_m_K2_s": {"300 K": 2.7, "600 K": 7.6, "900 K": 14}, "doping_at_that_power_factor_per_cm3": {"300 K": 3e+19, "600 K": 7e+19, "900 K": 1e+20}, "seebeck_coefficient_at_that_power_factor_microvolt_per_K": {"300 K": -130, "600 K": -132, "900 K": -135}, "gap_of_these_bands_eV": 4.01}, "structure": {"cell": {"a": 5.539, "b": 5.688, "c": 6.482, "alpha": 77.25, "beta": 77.39, "gamma": 87.05}, "sites": [["Zn", "2i", 0.0276, 0.2371, 0.3101], ["Zn", "2i", 0.3863, 0.7486, 0.0075], ["H", "2i", 0.433, 0.4037, 0.3235], ["P", "2i", 0.1634, 0.2512, 0.7753], ["O", "2i", 0.031, 0.7479, 0.0128], ["O", "2i", 0.0577, 0.1134, 0.6341], ["O", "2i", 0.2246, 0.5098, 0.6499], ["O", "2i", 0.36, 0.3876, 0.2039], ["O", "2i", 0.3997, 0.1208, 0.834]], "relaxed_in": "r²SCAN", "starting_structure": "a measured one from the Crystallography Open Database"}, "ground_state": {"method": "r²SCAN", "program": "dft", "energy_above_hull_meV_per_atom": 0, "magnetic_order": "none"}, "notes_on_the_results": {"notes": ["The bands have a gap of 4.01 eV, against a gap of 4.01 eV without spin–orbit coupling.", "Within 0.3 eV of their bottom, the conduction bands have minima at Γ (one valley).", "A null Seebeck coefficient at one doping is where the Fermi level would lie over 0.5 eV beyond the gap, which wasn't calculated."]}, "run_times": {"this_property": ["r²SCAN+SOC single point with band energies, 3 runs (18 atoms, 48 k-points): from 21 s (bands at 53 k-points) to 62 s (bands at 251 k-points) on 16 vCPUs (AMD EPYC), summing to 1.9 min.", "BoltzTraP2, band interpolation and Boltzmann transport (18 atoms, 10 bands, 373 irreducible k-points): 10 s on 4 vCPUs (AMD EPYC).", "BoltzTraP2, band interpolation and search for valleys (18 atoms, 10 bands, 373 irreducible k-points): 5 s on 4 vCPUs (AMD EPYC).", "Together these used 31 vCPU-minutes."]}}